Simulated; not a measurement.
{"formula": "RbNbWO6", "space_group": "Imma", "property": "orbital make-up of the electronic states", "method": {"name": "r²SCAN, with Löwdin's projections of the states", "program": "our DFT code", "known_error": "In our tests on 61 crystals, our DFT code and VASP agreed within 0.05 eV on a centre and 1 point on a share nine times in ten, but another choice of orbitals often changes a share by 10 to 60% of itself, and typically moves a centre by 0.1 eV, or by 0.3 for an early metal's d and 0.7 for a metal's p."}, "notes": ["Our DFT code projects the states on free atoms' orbitals, made orthogonal by Löwdin's method, and our own script averages over energy, so counts and shares are approximate.", "A shell's centre is the mean energy of the middle 80% of its filled states, over all its element's atoms, and its marks are the means around their 10% and 90% points. Its count includes its share of the bonds, so a formally empty shell has one too.", "What a shell has below the lowest energy that is counted, as in the 2s bands of N, O and F, is left out, so its count can be short.", "Energies are from the valence-band top, and states are counted down to −12 eV, or −17 for Rb 4p. A shell may have gaps between its marks, so its centre is a mean and needn't be a level. Weight in a distant band can pull a mark far out, and the centre too.", "The shares of the highest filled and the lowest empty state are means over any states that are degenerate with them. Those within 0.3 eV can differ, since a flatter band nearby can outweigh that state.", "The rest of the states lies in shells that aren't named, such as most elements' outer s, or in no orbital, as between the atoms. Most metals' empty p shells aren't projected on, so their neighbours' counts and shares take in part of that weight.", "These states are calculated without spin–orbit coupling, which would split Rb 4p and W 5d.", "The remaining notes are on the crystal's structure and ground state.", "In a wide-gap oxide of Ti, V, Nb, Ta, Mo or W, the gap in r²SCAN is typically 0 to 15% below the measured edge of absorption, by our tests.", "With spin–orbit coupling a gap in r²SCAN is usually too narrow, so it needn't be nearer the real one than the gap without."], "caution": "The crystal's structure or ground state is in some doubt; see the notes after the results.", "values": {"filled_shells": {"Rb 4p": {"electrons_per_atom": 6.0, "centre_eV": -9.07, "lower_mark_eV": -9.1, "upper_mark_eV": -9.0}, "Nb 4d": {"electrons_per_atom": 2.5, "centre_eV": -3.35, "lower_mark_eV": -5.3, "upper_mark_eV": -1.5}, "W 5d": {"electrons_per_atom": 3.0, "centre_eV": -4.17, "lower_mark_eV": -5.7, "upper_mark_eV": -2.0}, "O 2p": {"electrons_per_atom": 4.9, "centre_eV": -2.18, "lower_mark_eV": -4.9, "upper_mark_eV": -0.4}}, "shares_within_0.3_eV_of_the_valence_band_top_percent": {"O 2p": 97, "Nb 4d": 1, "the rest": 2}, "shares_within_0.3_eV_of_the_conduction_band_bottom_percent": {"W 5d": 57, "O 2p": 25, "Nb 4d": 13, "the rest": 4}, "shares_of_the_highest_filled_state_percent": {"O 2p": 98, "the rest": 1}, "shares_of_the_lowest_empty_state_percent": {"W 5d": 55, "Nb 4d": 21, "O 2p": 20, "the rest": 4}}, "structure": {"cell": {"a": 7.293, "b": 7.354, "c": 10.388}, "sites": [["Rb", "4e", 0, 0.25, 0.6334], ["Nb", "4a", 0, 0, 0], ["W", "4c", 0.25, 0.25, 0.25], ["O", "4e", 0, 0.25, 0.3079], ["O", "4e", 0, 0.25, 0.9356], ["O", "16j", 0.1905, 0.0676, 0.1276]], "relaxed_in": "r²SCAN", "starting_structure": "a calculated one from the Materials Project"}, "ground_state": {"method": "r²SCAN", "program": "our DFT code", "energy_above_hull_meV_per_atom": 13, "magnetic_order": "none"}, "notes_on_the_results": {"notes": ["The highest energy at which Rb 4p holds most of the states is −9.01 eV, and the next band begins 2.45 eV above that.", "The remaining notes are on the crystal's structure and ground state.", "The crystal lies 13 meV per atom above another structure of this formula, one from our own calculations in space group Cc."]}, "run_times": {"this_property": ["Our DFT code, r²SCAN single point with density of states (18 atoms, 5×5×5 k-mesh, 11×11×11 k-mesh for the density of states): 40 s on 16 vCPUs (Intel Xeon)."]}}